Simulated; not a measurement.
{"formula": "Sr2GaTaO6", "space_group": "C2/m", "property": "electric field gradients and quadrupole couplings", "method": {"name": "r²SCAN", "program": "dft", "known_error": "In our tests on 74 crystals, 83 quadrupole couplings of various elements lay typically 10% from the measured ones, and within 25% four times in five, though small ones can be far off."}, "notes": ["The gradients are for atoms at rest. Vzz is the tensor's principal value of largest size. A coupling is the size of eQVzz/h, for the isotope's tabulated quadrupole moment Q (Stone, IAEA, INDC(NDS)-0833, 2021). A site's number counts its element's sites in the structure's order.", "Spin–orbit coupling is left out, which can move the gradients at and beside Ta. In our tests it moved some heavy elements' by next to nothing, and Bi's in Bi₂Se₃ by over half.", "The remaining notes are on the crystal's structure and ground state.", "In a wide-gap oxide of Ti, V, Nb, Ta, Mo or W, the gap in r²SCAN is typically 0 to 15% below the measured edge of absorption, by our tests."], "values": {"sites": {"Sr": {"Vzz_1e21_V_per_m2": -1.45, "asymmetry": 0.47, "isotope": "87Sr", "quadrupole_coupling_size_MHz": 10.7, "highest_NQR_line_MHz": 1.75}, "Ga": {"Vzz_1e21_V_per_m2": 0.21, "asymmetry": 0.39, "Vzz_axis": "along b", "isotope": "69Ga", "quadrupole_coupling_size_MHz": 0.872, "highest_NQR_line_MHz": 0.447}, "Ta": {"Vzz_1e21_V_per_m2": 1.23, "asymmetry": 0.46, "isotope": "181Ta", "quadrupole_coupling_size_MHz": 94.4, "highest_NQR_line_MHz": 19.8}, "O1": {"Vzz_1e21_V_per_m2": 3.69, "asymmetry": 0.17, "isotope": "17O", "quadrupole_coupling_size_MHz": 2.29, "highest_NQR_line_MHz": 0.682}, "O2": {"Vzz_1e21_V_per_m2": 3.62, "asymmetry": 0.03, "isotope": "17O", "quadrupole_coupling_size_MHz": 2.24, "highest_NQR_line_MHz": 0.672}}}, "structure": {"cell": {"a": 9.651, "b": 5.574, "c": 5.592, "beta": 125.39}, "sites": [["Sr", "4i", 0.2503, 0, 0.7515], ["Ga", "2a", 0, 0, 0], ["Ta", "2d", 0, 0.5, 0.5], ["O", "4i", 0.25, 0, 0.2885], ["O", "8j", 0.0197, 0.25, 0.7695]], "relaxed_in": "r²SCAN", "starting_structure": "a calculated one from the Alexandria database"}, "ground_state": {"method": "r²SCAN", "program": "dft", "energy_above_hull_meV_per_atom": 0, "magnetic_order": "none"}, "notes_on_the_results": {"notes": ["By Löwdin's projections, Ga's p orbital along the axis of Vzz holds 0.45 electrons, and the two across it 0.45 each on average. These counts move charge from anions to cations, so they compare only between sites with like neighbours, and to about 0.03 electron. In our tests an imbalance of under 0.2 electron followed the gradient poorly."]}, "run_times": {"this_property": ["r²SCAN single point with electric field gradients (10 atoms, 300 k-points): 11 s on 4 vCPUs (AMD EPYC).", "r²SCAN single point (10 atoms, 300 k-points): 18 s on 4 vCPUs (AMD EPYC).", "Together these used 1.9 vCPU-minutes."]}}